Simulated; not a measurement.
{"material": "Zr₂Ni on O-terminated diamond(110)", "family": "contacts to diamond", "design": {"semiconductor": "diamond", "face": "(110)", "contact": "Zr2Ni", "termination": "O"}, "name": "Zr₂Ni on O-terminated diamond(110)", "semiconductor": "diamond", "semiconductor_face": "(110)", "contact": "Zr2Ni", "contact_structure": "relaxed from COD 1539772", "contact_space_group": "I4/mcm", "spin": "none, so any magnetic order is left out", "terminating_element": "O", "segregated_element": null, "method": "Periodic cells of alternating semiconductor and contact, each with two interfaces and its own orientation of the contact, which takes the strain. The learned potential PET-MAD chose each cell's endings and arrangement. Our DFT code then relaxed all but the semiconductor's middle in r²SCAN (PAW, 480 eV). A barrier joins r²SCAN's Fermi level to the bulk's HSE06 band edges through the electrostatic potential in that middle, with spin–orbit coupling in the valence edge. It and the interface energy are means of the cell's two interfaces. The interface energy is against the bulk semiconductor and the strained contact, whose strain energy is the learned potential's, at the chemical potentials given, which are in the middle of any range that is left free, and against the pure element for any added atoms. That with no reservoir has each cell at the potentials that favour it least, of those that the two crystals allow. A relaxation has settled once its forces are under 0.12 eV/Å and the next step promises under 0.03 eV, or once they are under 0.35 eV/Å and two steps have gained under 0.03 eV.", "check_against_measurements": {"summary": "This method failed its comparison with measurements on such contacts. Against published hole barriers of 38 contacts on bare or terminated diamond, it was 0.62 eV off (root mean square), and 0.31 eV too high on average. The difference between two contacts or terminations was 0.66 eV off, which ties with the 0.67 eV of predicting none. Compounds and interface energies are unchecked. That comparison came before terminated faces were made to keep their order, and a rerun of most of those cases was no better. The calculated gap is 5.30 eV, against a measured 5.47 (as quoted by Baumann and Nemanich, Journal of Applied Physics 83, 2072, 1998). So these values are this method's, and aren't known to be a real contact's.", "properties": {}}, "notes": ["the interface energy includes the added atoms' binding, against their own gas or crystal, so it can be negative", "every interface is clean and at 0 K; the search lets the outer 3 to 4 Å of each crystal mix, which for a reactive metal can take up most or all of the contact, as that may be only 11 Å thick", "the search is short and can miss the lowest arrangement, and the barriers have no image lowering or band bending", "the k-mesh is shifted to leave out the zone's centre, so states at a band's very edge aren't sampled; a negative barrier means that the Fermi level lies in the band, and its size is rough", "VASP supplied the band edges' small steps from the k-mesh to the true extrema, and the spin–orbit shift", "each face has one terminating atom for each of its outer atoms, and the search favoured arrangements that keep that layer on it under the contact"], "electron_barrier_eV": 3.29, "hole_barrier_eV": 2.0, "hse06_band_gap_eV": 5.3, "interface_energy_J_per_m2": -4.8, "interface_energy_with_no_reservoir_J_per_m2": -4.8, "values_are": "means over the cells", "cells_without_a_result": 0, "barrier_standard_error_eV": 0.37, "barrier_standard_error_is": "from the 0.52 eV by which such a contact's cells usually scatter", "chemical_potentials_against_the_elements_eV": {"C": 0.0, "Zr": -0.23, "Ni": -0.47}, "cells": [{"contact_face": "(101)", "contact_strains_percent": [4.5, -4.5], "area_angstrom2": 53.8, "formula": "C192Ni12O24Zr24", "electron_barrier_eV": 3.2, "hole_barrier_eV": 2.1, "interface_energy_J_per_m2": -5.02, "rough_electron_barriers_at_the_semiconductors_upper_and_lower_faces_from_the_field_in_its_middle_eV": [3.26, 3.13], "k_mesh": [6, 4, 1], "largest_force_eV_per_angstrom": 0.15, "relaxation_settled": true, "thickest_mixed_layer_angstrom": 0.0, "contact_atoms": 36, "contact_atoms_over_3.6_angstrom_from_the_semiconductors": 27, "structure_from_the_learned_potential": {"lattice_angstrom": [[-5.035, 0.0, 0.0], [-2.518, -10.682, 0.0], [0.186, -3.039, 35.752]], "species": ["Zr", "Zr", "Ni", "Ni", "Zr", "Zr", "O", "Ni", "Ni", "Zr", "Zr", "Zr", "Zr", "O", "O", "O", "O", "O", "O", "O", "O", "O", "O", "O", "C", "C", "C", "C", "C", "C", "C", "C", "C", "C", "C", "C", "C", "C", "C", "C", "C", "C", "C", "C", "C", "C", "C", "C", "C", "C", "C", "C", "C", "C", "C", "C", "C", "C", "C", "C", "C", "C", "C", "C", "C", "C", "C", "C", "C", "C", "C", "C", "C", "C", "C", "C", "C", "C", "C", "C", "C", "C", "C", "C", "C", "C", "C", "C", "C", "C", "C", "C", "C", "C", "C", "C", "C", "C", "C", "C", "C", "C", "C", "C", "C", "C", "C", "C", "C", "C", "C", "C", "C", "C", "C", "C", "C", "C", "C", "C", "C", "C", "C", "C", "C", "C", "C", "C", "C", "C", "C", "C", "C", "C", "C", "C", "C", "C", "C", "C", "C", "C", "C", "C", "C", "C", "C", "C", "C", "C", "C", "C", "C", "C", "C", "C", "C", "C", "C", "C", "C", "C", "C", "C", "C", "C", "C", "C", "C", "C", "C", "C", "C", "C", "C", "C", "C", "C", "C", "C", "C", "C", "C", "C", "C", "C", "C", "C", "C", "C", "C", "C", "C", "C", "C", "C", "C", "C", "C", "C", "C", "C", "C", "C", "C", "C", "C", "C", "C", "C", "C", "C", "C", "C", "C", "C", "O", "O", "O", "O", "O", "O", "O", "O", "O", "O", "O", "Zr", "Zr", "Zr", "O", "Zr", "Ni", "Ni", "Zr", "Zr", "Ni", "Ni", "Zr", "Zr", "Zr", "Zr", "Ni", "Ni", "Zr", "Zr", "Zr", "Zr", "Ni", "Ni", "Zr", "Zr"], "cartesian_positions_angstrom": [[-3.399, -0.443, -15.12], [-4.502, -6.201, -14.868], [-0.859, -0.038, -15.052], [-1.956, -5.224, -14.415], [-7.144, -8.155, -14.454], [-5.266, -3.177, -14.554], [-7.837, -9.9, -13.374], [-2.353, -2.216, -13.808], [-3.059, -6.583, -12.674], [-4.576, -9.13, -12.53], [-5.036, -1.048, -12.265], [-3.368, -3.799, -12.105], [-5.507, -6.014, -11.975], [-2.802, -8.503, -11.387], [-2.967, -0.298, -13.021], [-1.233, -1.818, -10.905], [-5.053, -4.12, -10.851], [-5.266, -7.959, -10.994], [-3.764, -6.04, -10.732], [-3.767, -1.952, -10.912], [-2.343, -3.868, -10.543], [-4.799, -10.276, -10.263], [-6.486, -6.205, -10.353], [-7.4, -10.454, -10.444], [-2.739, -9.012, -10.174], [-1.232, -1.55, -9.538], [-2.48, -0.697, -9.356], [-5.014, -4.539, -9.49], [-3.73, -5.413, -9.47], [-5.264, -8.129, -9.543], [-3.736, -1.564, -9.55], [-4.154, -9.21, -9.483], [-4.992, -0.713, -9.357], [-2.487, -4.509, -9.363], [-6.72, -8.544, -9.125], [-1.261, -5.386, -9.304], [-5.013, -3.52, -8.309], [-1.245, -2.634, -8.304], [-3.698, -6.357, -8.282], [-2.356, -7.259, -8.174], [-2.594, 0.051, -8.066], [-4.991, -7.142, -8.253], [-3.753, -2.628, -8.292], [-6.422, -9.702, -8.069], [-2.508, -3.525, -8.226], [-2.567, -10.627, -8.083], [-6.229, -6.27, -8.115], [-3.867, -9.79, -8.1], [-5.002, -4.455, -6.989], [-3.732, -5.367, -6.978], [-1.274, -1.78, -6.96], [-2.558, -0.886, -6.89], [-2.508, -8.004, -6.863], [-5.062, -0.894, -6.902], [-3.792, -1.775, -6.952], [-5.04, -8.009, -6.923], [-2.496, -4.441, -6.948], [-6.315, -8.89, -6.823], [-6.264, -5.34, -6.916], [-3.796, -8.877, -6.888], [-3.766, -6.214, -5.674], [-5.02, -3.572, -5.704], [-1.255, -2.683, -5.697], [-2.517, -7.1, -5.646], [-3.782, -2.678, -5.696], [-5.046, -10.693, -5.621], [-5.023, -7.104, -5.671], [-6.28, -6.216, -5.654], [-6.295, -9.797, -5.618], [-7.562, -10.686, -5.642], [-3.786, -9.795, -5.645], [-2.517, -3.564, -5.68], [-5.034, -4.446, -4.419], [-2.518, -8.004, -4.396], [-2.519, -0.906, -4.389], [-1.259, -1.789, -4.412], [-3.774, -5.328, -4.41], [-5.04, -0.898, -4.403], [-6.295, -8.899, -4.385], [-3.78, -1.788, -4.416], [-6.286, -5.34, -4.402], [-5.031, -8.008, -4.403], [-3.777, -8.899, -4.398], [-2.511, -4.448, -4.41], [0.0, 0.0, -3.147], [-1.259, -2.67, -3.147], [-2.518, -7.121, -3.147], [-3.777, -9.792, -3.147], [-2.518, 0.0, -3.147], [-3.777, -2.67, -3.147], [-5.036, -7.121, -3.147], [-6.294, -9.792, -3.147], [-5.036, -3.561, -3.147], [-6.294, -6.231, -3.147], [-2.518, -3.561, -3.147], [-3.777, -6.231, -3.147], [-6.294, -8.902, -1.888], [-5.036, -0.89, -1.888], [-1.259, -5.341, -1.888], [-2.518, -8.011, -1.888], [-3.777, -8.902, -1.888], [-2.518, -0.89, -1.888], [-3.777, -5.341, -1.888], [-5.036, -8.011, -1.888], [-3.777, -1.78, -1.888], [-5.036, -4.451, -1.888], [-1.259, -1.78, -1.888], [-2.518, -4.451, -1.888], [-5.036, -7.121, -0.629], [-6.294, -9.792, -0.629], [-5.036, -3.561, -0.629], [-6.294, -6.231, -0.629], [-2.518, -7.121, -0.629], [-3.777, -9.792, -0.629], [-2.518, -3.561, -0.629], [-3.777, -6.231, -0.629], [-2.518, 0.0, -0.629], [-3.777, -2.67, -0.629], [0.0, 0.0, -0.629], [-1.259, -2.67, -0.629], [-3.777, -5.341, 0.629], [-5.036, -8.011, 0.629], [-3.777, -1.78, 0.629], [-5.036, -4.451, 0.629], [-6.294, -5.341, 0.629], [-2.518, -8.011, 0.629], [-1.259, -1.78, 0.629], [-2.518, -4.451, 0.629], [-3.777, -8.902, 0.629], [-2.518, -0.89, 0.629], [-6.294, -8.902, 0.629], [-5.036, -0.89, 0.629], [-2.518, -3.561, 1.888], [-3.777, -6.231, 1.888], [-2.518, 0.0, 1.888], [-3.777, -2.67, 1.888], [-5.036, -3.561, 1.888], [-6.294, -6.231, 1.888], [0.0, 0.0, 1.888], [-1.259, -2.67, 1.888], [-2.518, -7.121, 1.888], [-3.777, -9.792, 1.888], [-5.036, -7.121, 1.888], [-6.294, -9.792, 1.888], [-1.259, -1.78, 3.147], [-2.518, -4.451, 3.147], [-3.777, -8.902, 3.147], [-2.518, -0.89, 3.147], [-3.777, -1.78, 3.147], [-5.036, -4.451, 3.147], [-6.294, -8.902, 3.147], [-5.036, -0.89, 3.147], [-1.259, -5.341, 3.147], [-2.518, -8.011, 3.147], [-3.777, -5.341, 3.147], [-5.036, -8.011, 3.147], [-5.036, -7.124, 4.392], [-3.779, -6.23, 4.401], [-2.516, -3.56, 4.405], [-6.296, -6.233, 4.392], [-6.297, -9.798, 4.4], [-5.036, -3.558, 4.412], [-2.522, -7.121, 4.407], [-3.774, -9.796, 4.403], [-2.518, -10.687, 4.414], [-2.516, -0.002, 4.408], [-3.776, -2.67, 4.406], [-1.257, -2.667, 4.41], [-5.04, -8.022, 5.634], [-3.778, -5.339, 5.664], [-6.298, -8.915, 5.648], [-1.262, -5.339, 5.642], [-2.52, -4.446, 5.656], [-3.775, -8.905, 5.65], [-5.034, -4.452, 5.67], [-2.517, -8.017, 5.667], [-3.775, -1.776, 5.67], [-1.256, -1.779, 5.677], [-5.035, -0.895, 5.69], [-2.515, -0.888, 5.681], [-5.044, -7.122, 6.857], [-6.298, -6.231, 6.877], [-3.784, -6.231, 6.921], [-6.307, -9.803, 6.906], [-3.772, -9.789, 6.917], [-2.519, -3.551, 6.91], [-2.527, -7.11, 6.928], [-1.247, -2.663, 6.939], [-5.029, -3.554, 6.946], [-5.029, -10.678, 6.943], [-3.775, -2.659, 6.931], [-5.037, -0.005, 6.963], [-5.074, -8.029, 8.112], [-6.32, -8.896, 8.112], [-1.27, -5.346, 8.114], [-3.785, -8.876, 8.138], [-2.516, -4.476, 8.134], [-3.793, -5.342, 8.193], [-2.533, -8.019, 8.196], [-1.242, -1.77, 8.214], [-5.033, -4.479, 8.225], [-2.501, -0.889, 8.236], [-3.745, -1.779, 8.214], [-5.02, -0.899, 8.291], [-5.113, -7.083, 9.186], [-6.341, -6.254, 9.32], [-2.451, -3.608, 9.341], [-6.278, -9.713, 9.365], [-1.235, -2.721, 9.408], [-3.88, -6.342, 9.426], [-5.026, -10.587, 9.435], [-3.795, -9.682, 9.405], [-3.709, -2.714, 9.432], [-4.98, -3.536, 9.498], [-2.546, -7.07, 9.517], [-2.519, -10.529, 9.562], [-6.198, -8.877, 10.412], [-6.299, -5.374, 10.439], [-3.881, -8.86, 10.488], [-2.39, -4.437, 10.517], [-1.358, -2.084, 10.589], [-3.681, -2.019, 10.575], [-4.149, -5.938, 10.688], [-2.498, -0.254, 10.767], [-2.429, -7.277, 10.904], [-4.91, -3.788, 10.93], [-5.017, -0.104, 11.023], [-5.084, -1.907, 11.96], [-5.145, -9.516, 11.993], [-4.799, -5.214, 12.288], [-5.19, -7.347, 12.696], [-2.229, -7.197, 12.779], [-2.753, -9.796, 12.912], [-2.202, -4.26, 12.94], [-2.951, -2.299, 14.408], [-4.49, -7.739, 14.671], [-4.305, -10.6, 14.665], [-3.265, -5.344, 14.746], [-6.816, -9.813, 15.165], [-5.696, -4.418, 15.109], [-1.872, -7.017, 16.538], [-0.572, -1.691, 16.413], [-3.094, -0.933, 16.793], [-4.36, -6.265, 16.929], [-4.308, -9.138, 17.289], [-3.089, -3.759, 17.095], [-6.849, -9.724, 18.654], [-5.617, -4.458, 18.573], [-4.345, -1.9, 18.804], [-5.485, -7.31, 18.95], [-1.842, -1.117, 19.2], [-2.87, -6.55, 19.405]]}, "structure_relaxed_in_r2scan": {"lattice_angstrom": [[-5.035, 0.0, 0.0], [-2.518, -10.682, 0.0], [0.11, -2.404, 35.97]], "species": ["Zr", "Zr", "Ni", "Ni", "Zr", "Zr", "O", "Ni", "Ni", "Zr", "Zr", "Zr", "Zr", "O", "O", "O", "O", "O", "O", "O", "O", "O", "O", "O", "C", "C", "C", "C", "C", "C", "C", "C", "C", "C", "C", "C", "C", "C", "C", "C", "C", "C", "C", "C", "C", "C", "C", "C", "C", "C", "C", "C", "C", "C", "C", "C", "C", "C", "C", "C", "C", "C", "C", "C", "C", "C", "C", "C", "C", "C", "C", "C", "C", "C", "C", "C", "C", "C", "C", "C", "C", "C", "C", "C", "C", "C", "C", "C", "C", "C", "C", "C", "C", "C", "C", "C", "C", "C", "C", "C", "C", "C", "C", "C", "C", "C", "C", "C", "C", "C", "C", "C", "C", "C", "C", "C", "C", "C", "C", "C", "C", "C", "C", "C", "C", "C", "C", "C", "C", "C", "C", "C", "C", "C", "C", "C", "C", "C", "C", "C", "C", "C", "C", "C", "C", "C", "C", "C", "C", "C", "C", "C", "C", "C", "C", "C", "C", "C", "C", "C", "C", "C", "C", "C", "C", "C", "C", "C", "C", "C", "C", "C", "C", "C", "C", "C", "C", "C", "C", "C", "C", "C", "C", "C", "C", "C", "C", "C", "C", "C", "C", "C", "C", "C", "C", "C", "C", "C", "C", "C", "C", "C", "C", "C", "C", "C", "C", "C", "C", "C", "C", "C", "C", "C", "C", "C", "O", "O", "O", "O", "O", "O", "O", "O", "O", "O", "O", "Zr", "Zr", "Zr", "O", "Zr", "Ni", "Ni", "Zr", "Zr", "Ni", "Ni", "Zr", "Zr", "Zr", "Zr", "Ni", "Ni", "Zr", "Zr", "Zr", "Zr", "Ni", "Ni", "Zr", "Zr"], "cartesian_positions_angstrom": [[-3.338, -0.847, -15.079], [-4.539, -6.651, -14.95], [-0.848, -0.804, -15.042], [-1.999, -5.555, -14.472], [-7.228, -8.729, -14.288], [-5.104, -3.564, -14.599], [-8.576, -10.304, -13.441], [-2.423, -2.933, -14.332], [-2.946, -6.968, -12.732], [-4.79, -9.094, -12.463], [-5.142, -1.123, -12.343], [-3.374, -3.805, -12.028], [-5.478, -6.018, -12.01], [-2.78, -8.577, -11.458], [-3.648, 0.245, -13.236], [-1.26, -1.822, -10.905], [-5.083, -4.077, -10.824], [-5.196, -7.891, -10.894], [-3.704, -5.92, -10.814], [-3.774, -1.915, -10.944], [-2.341, -3.801, -10.464], [-4.815, -10.262, -10.27], [-6.476, -6.156, -10.383], [-7.421, -10.466, -10.45], [-2.725, -9.044, -10.206], [-1.249, -1.561, -9.547], [-2.498, -0.701, -9.364], [-5.023, -4.53, -9.491], [-3.733, -5.402, -9.49], [-5.247, -8.121, -9.508], [-3.748, -1.561, -9.572], [-4.139, -9.211, -9.481], [-5.008, -0.72, -9.37], [-2.493, -4.502, -9.34], [-6.716, -8.545, -9.134], [-1.262, -5.38, -9.309], [-5.019, -3.523, -8.306], [-1.254, -2.64, -8.3], [-3.699, -6.371, -8.304], [-2.365, -7.271, -8.177], [-2.6, 0.046, -8.079], [-4.996, -7.152, -8.246], [-3.765, -2.629, -8.293], [-6.422, -9.704, -8.076], [-2.516, -3.53, -8.207], [-2.57, -10.632, -8.096], [-6.237, -6.274, -8.124], [-3.865, -9.8, -8.112], [-5.009, -4.456, -6.991], [-3.738, -5.37, -6.989], [-1.272, -1.774, -6.967], [-2.56, -0.891, -6.9], [-2.508, -8.017, -6.862], [-5.06, -0.89, -6.909], [-3.799, -1.778, -6.955], [-5.031, -8.015, -6.92], [-2.501, -4.446, -6.943], [-6.309, -8.895, -6.828], [-6.268, -5.345, -6.922], [-3.792, -8.89, -6.894], [-3.767, -6.221, -5.684], [-5.024, -3.567, -5.705], [-1.261, -2.681, -5.701], [-2.515, -7.105, -5.649], [-3.78, -2.678, -5.691], [-5.046, -10.692, -5.637], [-5.029, -7.105, -5.672], [-6.284, -6.214, -5.652], [-6.298, -9.8, -5.62], [-7.563, -10.689, -5.645], [-3.786, -9.797, -5.645], [-2.519, -3.568, -5.68], [-5.032, -4.447, -4.42], [-2.518, -8.006, -4.396], [-2.516, -0.9, -4.399], [-1.259, -1.791, -4.417], [-3.775, -5.335, -4.417], [-5.041, -0.898, -4.402], [-6.295, -8.899, -4.388], [-3.778, -1.784, -4.414], [-6.289, -5.334, -4.401], [-5.034, -8.006, -4.406], [-3.779, -8.898, -4.399], [-2.517, -4.448, -4.41], [0.0, 0.0, -3.147], [-1.259, -2.67, -3.147], [-2.518, -7.121, -3.147], [-3.777, -9.792, -3.147], [-2.518, 0.0, -3.147], [-3.777, -2.67, -3.147], [-5.036, -7.121, -3.147], [-6.294, -9.792, -3.147], [-5.036, -3.561, -3.147], [-6.294, -6.231, -3.147], [-2.518, -3.561, -3.147], [-3.777, -6.231, -3.147], [-6.294, -8.902, -1.888], [-5.036, -0.89, -1.888], [-1.259, -5.341, -1.888], [-2.518, -8.011, -1.888], [-3.777, -8.902, -1.888], [-2.518, -0.89, -1.888], [-3.777, -5.341, -1.888], [-5.036, -8.011, -1.888], [-3.777, -1.78, -1.888], [-5.036, -4.451, -1.888], [-1.259, -1.78, -1.888], [-2.518, -4.451, -1.888], [-5.036, -7.121, -0.629], [-6.294, -9.792, -0.629], [-5.036, -3.561, -0.629], [-6.294, -6.231, -0.629], [-2.518, -7.121, -0.629], [-3.777, -9.792, -0.629], [-2.518, -3.561, -0.629], [-3.777, -6.231, -0.629], [-2.518, 0.0, -0.629], [-3.777, -2.67, -0.629], [0.0, 0.0, -0.629], [-1.259, -2.67, -0.629], [-3.777, -5.341, 0.629], [-5.036, -8.011, 0.629], [-3.777, -1.78, 0.629], [-5.036, -4.451, 0.629], [-6.294, -5.341, 0.629], [-2.518, -8.011, 0.629], [-1.259, -1.78, 0.629], [-2.518, -4.451, 0.629], [-3.777, -8.902, 0.629], [-2.518, -0.89, 0.629], [-6.294, -8.902, 0.629], [-5.036, -0.89, 0.629], [-2.518, -3.561, 1.888], [-3.777, -6.231, 1.888], [-2.518, 0.0, 1.888], [-3.777, -2.67, 1.888], [-5.036, -3.561, 1.888], [-6.294, -6.231, 1.888], [0.0, 0.0, 1.888], [-1.259, -2.67, 1.888], [-2.518, -7.121, 1.888], [-3.777, -9.792, 1.888], [-5.036, -7.121, 1.888], [-6.294, -9.792, 1.888], [-1.259, -1.78, 3.147], [-2.518, -4.451, 3.147], [-3.777, -8.902, 3.147], [-2.518, -0.89, 3.147], [-3.777, -1.78, 3.147], [-5.036, -4.451, 3.147], [-6.294, -8.902, 3.147], [-5.036, -0.89, 3.147], [-1.259, -5.341, 3.147], [-2.518, -8.011, 3.147], [-3.777, -5.341, 3.147], [-5.036, -8.011, 3.147], [-5.036, -7.122, 4.396], [-3.778, -6.23, 4.406], [-2.518, -3.556, 4.402], [-6.295, -6.23, 4.398], [-6.297, -9.795, 4.403], [-5.034, -3.556, 4.412], [-2.52, -7.12, 4.409], [-3.776, -9.797, 4.401], [-2.517, -10.685, 4.412], [-2.518, -0.003, 4.412], [-3.776, -2.667, 4.407], [-1.256, -2.668, 4.41], [-5.037, -8.021, 5.64], [-3.778, -5.333, 5.665], [-6.299, -8.909, 5.652], [-1.26, -5.335, 5.649], [-2.516, -4.443, 5.654], [-3.775, -8.912, 5.653], [-5.035, -4.446, 5.677], [-2.523, -8.016, 5.669], [-3.774, -1.782, 5.673], [-1.254, -1.782, 5.676], [-5.033, -0.897, 5.684], [-2.514, -0.894, 5.682], [-5.045, -7.117, 6.867], [-6.297, -6.23, 6.886], [-3.786, -6.237, 6.919], [-6.303, -9.801, 6.908], [-3.771, -9.792, 6.917], [-2.515, -3.559, 6.912], [-2.523, -7.111, 6.938], [-1.247, -2.665, 6.941], [-5.027, -3.552, 6.956], [-5.028, -10.682, 6.949], [-3.768, -2.662, 6.932], [-5.031, -0.005, 6.957], [-5.072, -8.03, 8.106], [-6.313, -8.892, 8.111], [-1.266, -5.349, 8.122], [-3.778, -8.873, 8.129], [-2.523, -4.484, 8.137], [-3.795, -5.361, 8.193], [-2.528, -8.014, 8.207], [-1.234, -1.773, 8.22], [-5.027, -4.485, 8.234], [-2.492, -0.892, 8.248], [-3.744, -1.776, 8.199], [-5.011, -0.888, 8.284], [-5.12, -7.117, 9.219], [-6.351, -6.238, 9.353], [-2.463, -3.622, 9.346], [-6.245, -9.69, 9.375], [-1.243, -2.724, 9.422], [-3.895, -6.349, 9.475], [-5.01, -10.578, 9.457], [-3.772, -9.68, 9.385], [-3.718, -2.709, 9.403], [-4.98, -3.536, 9.501], [-2.545, -7.07, 9.57], [-2.496, -10.521, 9.561], [-6.123, -8.806, 10.386], [-6.291, -5.329, 10.435], [-3.813, -8.832, 10.431], [-2.457, -4.448, 10.488], [-1.379, -2.095, 10.595], [-3.673, -1.962, 10.5], [-4.196, -5.965, 10.718], [-2.484, -0.185, 10.813], [-2.401, -7.243, 10.976], [-4.873, -3.756, 10.946], [-5.031, -0.099, 10.949], [-5.036, -1.853, 11.899], [-4.918, -9.438, 12.034], [-4.689, -5.158, 12.372], [-5.068, -7.291, 12.784], [-2.125, -7.232, 12.854], [-2.536, -9.825, 13.206], [-2.083, -4.218, 13.165], [-2.958, -2.14, 14.575], [-4.458, -7.632, 14.802], [-4.22, -10.555, 14.846], [-3.221, -5.307, 14.865], [-6.746, -9.691, 15.432], [-5.606, -4.3, 15.244], [-1.825, -6.923, 16.677], [-0.558, -1.596, 16.668], [-3.097, -0.81, 16.995], [-4.338, -6.149, 17.031], [-4.307, -9.017, 17.486], [-3.063, -3.636, 17.216], [-6.907, -9.667, 18.905], [-5.601, -4.33, 18.688], [-4.391, -1.826, 19.051], [-5.465, -7.179, 19.135], [-1.88, -0.958, 19.39], [-2.854, -6.432, 19.394]]}}, {"contact_face": "(101)", "contact_strains_percent": [4.7, -4.7], "area_angstrom2": 53.8, "formula": "C168Ni14O24Zr28", "electron_barrier_eV": 3.39, "hole_barrier_eV": 1.91, "interface_energy_J_per_m2": -4.59, "rough_electron_barriers_at_the_semiconductors_upper_and_lower_faces_from_the_field_in_its_middle_eV": [3.11, 3.66], "k_mesh": [4, 4, 1], "largest_force_eV_per_angstrom": 0.219, "relaxation_settled": true, "thickest_mixed_layer_angstrom": 0.0, "contact_atoms": 42, "contact_atoms_over_3.6_angstrom_from_the_semiconductors": 30, "structure_from_the_learned_potential": {"lattice_angstrom": [[5.035, 3.561, 0.0], [-5.035, 7.121, 0.0], [-1.314, 4.78, 35.082]], "species": ["Zr", "Zr", "Ni", "Ni", "Zr", "Zr", "O", "Ni", "Ni", "Zr", "Zr", "Zr", "Zr", "O", "O", "O", "O", "O", "O", "O", "O", "O", "O", "O", "C", "C", "C", "C", "C", "C", "C", "C", "C", "C", "C", "C", "C", "C", "C", "C", "C", "C", "C", "C", "C", "C", "C", "C", "C", "C", "C", "C", "C", "C", "C", "C", "C", "C", "C", "C", "C", "C", "C", "C", "C", "C", "C", "C", "C", "C", "C", "C", "C", "C", "C", "C", "C", "C", "C", "C", "C", "C", "C", "C", "C", "C", "C", "C", "C", "C", "C", "C", "C", "C", "C", "C", "C", "C", "C", "C", "C", "C", "C", "C", "C", "C", "C", "C", "C", "C", "C", "C", "C", "C", "C", "C", "C", "C", "C", "C", "C", "C", "C", "C", "C", "C", "C", "C", "C", "C", "C", "C", "C", "C", "C", "C", "C", "C", "C", "C", "C", "C", "C", "C", "C", "C", "C", "C", "C", "C", "C", "C", "C", "C", "C", "C", "C", "C", "C", "C", "C", "C", "C", "C", "C", "C", "C", "C", "C", "C", "C", "C", "C", "C", "C", "C", "C", "C", "C", "C", "C", "C", "C", "C", "C", "C", "C", "C", "C", "C", "C", "C", "O", "O", "O", "O", "O", "O", "O", "O", "O", "O", "O", "O", "Zr", "Zr", "Zr", "Zr", "Ni", "Ni", "Zr", "Zr", "Ni", "Ni", "Zr", "Zr", "Zr", "Zr", "Ni", "Ni", "Zr", "Zr", "Zr", "Zr", "Ni", "Ni", "Zr", "Zr", "Zr", "Zr", "Ni", "Ni", "Zr", "Zr"], "cartesian_positions_angstrom": [[2.41, 2.904, -13.658], [-2.595, 4.776, -13.61], [0.136, 10.077, -13.389], [0.317, 4.58, -13.283], [-0.73, 2.025, -13.118], [-0.728, 7.351, -13.035], [-2.106, 8.723, -11.981], [0.774, 8.443, -11.586], [0.924, 3.122, -11.368], [-3.383, 7.366, -11.036], [1.784, 5.855, -11.016], [-1.024, 4.483, -10.805], [3.701, 3.263, -10.81], [0.065, 7.37, -10.097], [-0.076, 3.22, -9.508], [2.563, 7.126, -9.656], [-2.644, 6.486, -9.441], [-1.927, 6.034, -11.988], [3.698, 4.869, -9.549], [1.131, 1.3, -9.507], [1.311, 5.154, -9.298], [-0.002, 9.925, -9.377], [2.558, 2.834, -9.286], [-0.932, 5.382, -9.066], [0.04, 7.776, -8.833], [0.017, 3.607, -8.177], [-2.527, 3.779, -8.262], [1.21, 7.996, -8.066], [-3.786, 7.973, -8.212], [-2.479, 7.129, -8.231], [1.276, 4.462, -8.14], [5.036, 3.527, -8.166], [3.767, 4.418, -8.22], [-1.189, 7.902, -8.088], [2.528, 3.548, -8.126], [-1.183, 4.552, -8.052], [2.524, 6.253, -6.992], [0.012, 2.655, -6.974], [3.778, 5.362, -6.998], [1.256, 5.392, -6.937], [1.259, 1.777, -6.964], [-0.007, 9.771, -6.916], [-3.802, 5.337, -6.903], [-1.234, 8.855, -6.926], [-2.515, 6.228, -6.918], [2.522, 2.639, -6.921], [-1.243, 5.387, -6.837], [0.005, 6.208, -6.762], [5.023, 3.563, -5.674], [0.004, 3.562, -5.68], [1.272, 8.017, -5.631], [-2.51, 3.566, -5.685], [-3.788, 8.009, -5.682], [2.527, 3.551, -5.674], [3.772, 4.458, -5.692], [-2.533, 7.131, -5.667], [1.27, 4.453, -5.665], [-1.258, 8.002, -5.641], [0.013, 7.138, -5.634], [-1.257, 4.456, -5.627], [2.521, 6.226, -4.418], [0.002, 2.667, -4.418], [-0.005, 9.795, -4.406], [3.777, 5.339, -4.42], [-2.519, 6.236, -4.404], [1.256, 1.779, -4.417], [2.515, 2.673, -4.407], [1.264, 5.336, -4.4], [-3.773, 5.349, -4.393], [-1.264, 8.904, -4.401], [-1.257, 5.339, -4.382], [0.006, 6.227, -4.38], [-2.518, 7.121, -3.147], [1.259, 8.011, -3.147], [2.518, 3.561, -3.147], [-3.777, 8.011, -3.147], [0.0, 3.561, -3.147], [3.777, 4.451, -3.147], [0.0, 7.121, -3.147], [-1.259, 4.451, -3.147], [0.0, 0.0, -3.147], [-1.259, 8.011, -3.147], [-2.518, 3.561, -3.147], [1.259, 4.451, -3.147], [-1.259, 8.902, -1.888], [-2.518, 6.231, -1.888], [3.777, 5.341, -1.888], [2.518, 2.67, -1.888], [1.259, 5.341, -1.888], [0.0, 2.67, -1.888], [-3.777, 5.341, -1.888], [0.0, 6.231, -1.888], [1.259, 1.78, -1.888], [0.0, 9.792, -1.888], [-1.259, 5.341, -1.888], [2.518, 6.231, -1.888], [0.0, 0.0, -0.629], [-1.259, 8.011, -0.629], [0.0, 3.561, -0.629], [3.777, 4.451, -0.629], [-2.518, 3.561, -0.629], [1.259, 4.451, -0.629], [-2.518, 7.121, -0.629], [1.259, 8.011, -0.629], [2.518, 3.561, -0.629], [1.259, 0.89, -0.629], [0.0, 7.121, -0.629], [-1.259, 4.451, -0.629], [1.259, 1.78, 0.629], [0.0, 9.792, 0.629], [1.259, 5.341, 0.629], [0.0, 2.67, 0.629], [-1.259, 5.341, 0.629], [2.518, 6.231, 0.629], [-1.259, 8.902, 0.629], [-2.518, 6.231, 0.629], [-1.259, 1.78, 0.629], [2.518, 2.67, 0.629], [-3.777, 5.341, 0.629], [0.0, 6.231, 0.629], [2.518, 3.561, 1.888], [1.259, 0.89, 1.888], [-2.518, 3.561, 1.888], [1.259, 4.451, 1.888], [0.0, 7.121, 1.888], [-1.259, 4.451, 1.888], [0.0, 0.0, 1.888], [-1.259, 8.011, 1.888], [0.0, 3.561, 1.888], [3.777, 4.451, 1.888], [-2.518, 7.121, 1.888], [1.259, 8.011, 1.888], [-1.259, 1.78, 3.147], [2.518, 2.67, 3.147], [-1.259, 5.341, 3.147], [2.518, 6.231, 3.147], [-3.777, 5.341, 3.147], [0.0, 6.231, 3.147], [1.259, 1.78, 3.147], [0.0, 9.792, 3.147], [1.259, 5.341, 3.147], [0.0, 2.67, 3.147], [-1.259, 8.902, 3.147], [-2.518, 6.231, 3.147], [-2.52, 3.558, 4.384], [-1.264, 4.445, 4.372], [-0.002, 7.125, 4.376], [0.005, 3.552, 4.395], [1.255, 8.018, 4.392], [1.264, 4.438, 4.406], [-1.259, 8.022, 4.42], [-2.519, 7.135, 4.42], [2.522, 3.553, 4.41], [3.784, 4.448, 4.421], [-0.0, 0.002, 4.432], [-3.775, 8.012, 4.432], [-0.002, 6.233, 5.595], [2.518, 6.216, 5.63], [-1.267, 5.346, 5.592], [-3.78, 5.358, 5.656], [1.265, 5.342, 5.657], [-2.523, 6.246, 5.678], [0.02, 2.667, 5.657], [-1.245, 1.778, 5.683], [2.515, 2.681, 5.682], [-1.272, 8.914, 5.709], [1.263, 1.774, 5.712], [-0.006, 9.797, 5.716], [2.505, 7.122, 6.829], [-0.007, 7.115, 6.797], [-1.262, 4.416, 6.819], [1.256, 7.98, 6.857], [0.017, 3.585, 6.866], [2.523, 3.577, 6.93], [-2.516, 7.137, 7.011], [1.274, 4.459, 6.959], [-1.266, 8.006, 6.986], [3.774, 4.46, 6.998], [-3.79, 7.998, 7.055], [0.004, -0.002, 7.042], [-1.241, 5.345, 7.878], [-0.045, 6.16, 7.979], [2.497, 6.329, 8.094], [1.303, 8.819, 8.106], [-0.024, 2.785, 8.122], [2.518, 2.691, 8.154], [-2.462, 6.08, 8.218], [-1.282, 1.938, 8.2], [1.248, 5.493, 8.278], [1.225, 1.886, 8.273], [0.046, 9.688, 8.321], [-1.287, 8.928, 8.341], [-0.331, 7.038, 8.886], [-2.372, 3.705, 9.192], [2.513, 3.508, 9.207], [-0.064, 3.627, 9.196], [-2.432, 6.41, 9.596], [1.477, 8.012, 9.306], [3.746, 5.178, 9.521], [0.234, 10.167, 9.599], [1.199, 1.62, 9.681], [1.114, 5.447, 9.845], [-1.439, 8.547, 9.766], [-1.602, 5.214, 11.647], [1.342, 3.552, 10.711], [-0.641, 6.773, 10.692], [-0.309, 0.933, 10.975], [-3.592, 5.594, 11.221], [-1.33, 9.24, 11.584], [-1.267, 3.362, 11.559], [2.1, 6.064, 13.12], [-2.831, 8.152, 13.195], [0.001, 7.76, 13.218], [-0.103, 2.369, 13.371], [-0.9, 5.148, 13.642], [4.233, 3.395, 13.819], [-3.515, 5.363, 15.092], [1.485, 3.604, 15.167], [0.855, 6.328, 15.41], [0.859, 1.037, 15.515], [-1.485, 7.887, 15.841], [-1.518, 2.584, 15.848], [-0.882, 5.206, 17.112], [4.148, 3.404, 17.176], [1.797, 4.974, 17.534], [-3.244, 6.778, 17.544], [1.122, 7.759, 17.912], [1.117, 2.38, 17.973], [-1.601, 2.677, 19.252], [-1.567, 8.002, 19.252], [2.793, 3.637, 19.71], [-2.299, 5.416, 19.634], [0.381, 5.146, 19.829], [-4.634, 6.949, 19.964]]}, "structure_relaxed_in_r2scan": {"lattice_angstrom": [[5.035, 3.561, 0.0], [-5.035, 7.121, 0.0], [-1.48, 5.084, 35.039]], "species": ["Zr", "Zr", "Ni", "Ni", "Zr", "Zr", "O", "Ni", "Ni", "Zr", "Zr", "Zr", "Zr", "O", "O", "O", "O", "O", "O", "O", "O", "O", "O", "O", "C", "C", "C", "C", "C", "C", "C", "C", "C", "C", "C", "C", "C", "C", "C", "C", "C", "C", "C", "C", "C", "C", "C", "C", "C", "C", "C", "C", "C", "C", "C", "C", "C", "C", "C", "C", "C", "C", "C", "C", "C", "C", "C", "C", "C", "C", "C", "C", "C", "C", "C", "C", "C", "C", "C", "C", "C", "C", "C", "C", "C", "C", "C", "C", "C", "C", "C", "C", "C", "C", "C", "C", "C", "C", "C", "C", "C", "C", "C", "C", "C", "C", "C", "C", "C", "C", "C", "C", "C", "C", "C", "C", "C", "C", "C", "C", "C", "C", "C", "C", "C", "C", "C", "C", "C", "C", "C", "C", "C", "C", "C", "C", "C", "C", "C", "C", "C", "C", "C", "C", "C", "C", "C", "C", "C", "C", "C", "C", "C", "C", "C", "C", "C", "C", "C", "C", "C", "C", "C", "C", "C", "C", "C", "C", "C", "C", "C", "C", "C", "C", "C", "C", "C", "C", "C", "C", "C", "C", "C", "C", "C", "C", "C", "C", "C", "C", "C", "C", "O", "O", "O", "O", "O", "O", "O", "O", "O", "O", "O", "O", "Zr", "Zr", "Zr", "Zr", "Ni", "Ni", "Zr", "Zr", "Ni", "Ni", "Zr", "Zr", "Zr", "Zr", "Ni", "Ni", "Zr", "Zr", "Zr", "Zr", "Ni", "Ni", "Zr", "Zr", "Zr", "Zr", "Ni", "Ni", "Zr", "Zr"], "cartesian_positions_angstrom": [[2.724, 2.54, -13.672], [-2.196, 4.483, -13.684], [0.442, 9.712, -13.371], [0.833, 4.135, -13.046], [-0.302, 1.651, -13.1], [-0.245, 6.996, -13.047], [-1.712, 8.253, -12.16], [1.255, 7.892, -11.534], [1.118, 2.602, -10.877], [-3.172, 7.06, -11.138], [2.452, 5.399, -11.03], [-0.599, 4.47, -10.746], [3.864, 2.569, -10.729], [-0.09, 7.595, -10.113], [-0.07, 3.05, -9.347], [2.653, 7.102, -9.791], [-2.582, 6.36, -9.388], [-1.62, 5.772, -12.018], [3.78, 4.683, -9.658], [1.236, 1.12, -9.658], [1.325, 5.021, -9.469], [0.077, 9.86, -9.278], [2.579, 2.743, -9.225], [-0.801, 5.384, -9.045], [0.134, 7.764, -8.838], [0.049, 3.604, -8.116], [-2.452, 3.796, -8.362], [1.316, 8.037, -8.163], [-3.708, 7.941, -8.257], [-2.438, 7.031, -8.194], [1.304, 4.465, -8.186], [5.089, 3.503, -8.151], [3.824, 4.376, -8.253], [-0.995, 7.622, -7.879], [2.57, 3.538, -8.129], [-1.152, 4.551, -8.06], [2.539, 6.275, -7.045], [0.034, 2.66, -6.954], [3.795, 5.365, -7.031], [1.247, 5.451, -7.023], [1.287, 1.771, -6.995], [0.016, 9.745, -6.9], [-3.787, 5.296, -6.899], [-1.205, 8.824, -6.886], [-2.538, 6.179, -6.894], [2.55, 2.625, -6.924], [-1.276, 5.354, -6.815], [-0.15, 6.34, -6.868], [5.043, 3.555, -5.676], [0.013, 3.557, -5.678], [1.256, 7.991, -5.638], [-2.508, 3.559, -5.692], [-3.766, 8.002, -5.693], [2.525, 3.561, -5.687], [3.782, 4.448, -5.714], [-2.521, 7.113, -5.654], [1.255, 4.481, -5.707], [-1.259, 8.019, -5.595], [-0.019, 7.127, -5.604], [-1.254, 4.439, -5.632], [2.523, 6.22, -4.427], [0.008, 2.672, -4.416], [-0.003, 9.794, -4.402], [3.782, 5.34, -4.434], [-2.519, 6.224, -4.396], [1.258, 1.783, -4.421], [2.51, 2.684, -4.406], [1.265, 5.339, -4.418], [-3.774, 5.339, -4.396], [-1.272, 8.916, -4.383], [-1.255, 5.33, -4.387], [0.005, 6.22, -4.384], [-2.518, 7.121, -3.147], [1.259, 8.011, -3.147], [2.518, 3.561, -3.147], [-3.777, 8.011, -3.147], [0.0, 3.561, -3.147], [3.777, 4.451, -3.147], [0.0, 7.121, -3.147], [-1.259, 4.451, -3.147], [0.0, 0.0, -3.147], [-1.259, 8.011, -3.147], [-2.518, 3.561, -3.147], [1.259, 4.451, -3.147], [-1.259, 8.902, -1.888], [-2.518, 6.231, -1.888], [3.777, 5.341, -1.888], [2.518, 2.67, -1.888], [1.259, 5.341, -1.888], [0.0, 2.67, -1.888], [-3.777, 5.341, -1.888], [0.0, 6.231, -1.888], [1.259, 1.78, -1.888], [0.0, 9.792, -1.888], [-1.259, 5.341, -1.888], [2.518, 6.231, -1.888], [0.0, 0.0, -0.629], [-1.259, 8.011, -0.629], [0.0, 3.561, -0.629], [3.777, 4.451, -0.629], [-2.518, 3.561, -0.629], [1.259, 4.451, -0.629], [-2.518, 7.121, -0.629], [1.259, 8.011, -0.629], [2.518, 3.561, -0.629], [1.259, 0.89, -0.629], [0.0, 7.121, -0.629], [-1.259, 4.451, -0.629], [1.259, 1.78, 0.629], [0.0, 9.792, 0.629], [1.259, 5.341, 0.629], [0.0, 2.67, 0.629], [-1.259, 5.341, 0.629], [2.518, 6.231, 0.629], [-1.259, 8.902, 0.629], [-2.518, 6.231, 0.629], [-1.259, 1.78, 0.629], [2.518, 2.67, 0.629], [-3.777, 5.341, 0.629], [0.0, 6.231, 0.629], [2.518, 3.561, 1.888], [1.259, 0.89, 1.888], [-2.518, 3.561, 1.888], [1.259, 4.451, 1.888], [0.0, 7.121, 1.888], [-1.259, 4.451, 1.888], [0.0, 0.0, 1.888], [-1.259, 8.011, 1.888], [0.0, 3.561, 1.888], [3.777, 4.451, 1.888], [-2.518, 7.121, 1.888], [1.259, 8.011, 1.888], [-1.259, 1.78, 3.147], [2.518, 2.67, 3.147], [-1.259, 5.341, 3.147], [2.518, 6.231, 3.147], [-3.777, 5.341, 3.147], [0.0, 6.231, 3.147], [1.259, 1.78, 3.147], [0.0, 9.792, 3.147], [1.259, 5.341, 3.147], [0.0, 2.67, 3.147], [-1.259, 8.902, 3.147], [-2.518, 6.231, 3.147], [-2.519, 3.556, 4.388], [-1.262, 4.444, 4.378], [-0.001, 7.128, 4.373], [0.006, 3.552, 4.397], [1.256, 8.019, 4.395], [1.263, 4.441, 4.41], [-1.262, 8.018, 4.419], [-2.522, 7.129, 4.422], [2.519, 3.552, 4.411], [3.779, 4.446, 4.424], [-0.003, 0.002, 4.434], [-3.776, 8.011, 4.435], [-0.004, 6.232, 5.589], [2.518, 6.216, 5.636], [-1.264, 5.347, 5.595], [-3.787, 5.355, 5.66], [1.264, 5.342, 5.667], [-2.527, 6.238, 5.681], [0.014, 2.664, 5.662], [-1.248, 1.773, 5.692], [2.52, 2.675, 5.681], [-1.268, 8.908, 5.712], [1.263, 1.777, 5.714], [-0.008, 9.8, 5.721], [2.506, 7.125, 6.831], [-0.011, 7.113, 6.791], [-1.261, 4.411, 6.815], [1.25, 7.982, 6.86], [0.016, 3.58, 6.872], [2.525, 3.573, 6.926], [-2.517, 7.122, 7.01], [1.273, 4.457, 6.972], [-1.271, 7.997, 6.991], [3.774, 4.458, 7.012], [-3.784, 7.998, 7.059], [0.007, 0.002, 7.05], [-1.236, 5.328, 7.889], [-0.045, 6.169, 7.971], [2.504, 6.342, 8.109], [1.297, 8.811, 8.12], [-0.023, 2.785, 8.137], [2.517, 2.694, 8.155], [-2.464, 6.073, 8.232], [-1.283, 1.934, 8.227], [1.248, 5.502, 8.283], [1.227, 1.892, 8.276], [0.051, 9.694, 8.327], [-1.287, 8.922, 8.348], [-0.347, 7.047, 8.862], [-2.364, 3.725, 9.192], [2.511, 3.523, 9.188], [-0.064, 3.647, 9.19], [-2.424, 6.391, 9.593], [1.454, 7.997, 9.315], [3.737, 5.204, 9.554], [0.234, 10.17, 9.609], [1.212, 1.631, 9.681], [1.12, 5.474, 9.819], [-1.443, 8.555, 9.742], [-1.61, 5.226, 11.669], [1.382, 3.611, 10.721], [-0.645, 6.772, 10.683], [-0.249, 0.966, 10.983], [-3.602, 5.593, 11.253], [-1.265, 9.202, 11.597], [-1.214, 3.376, 11.505], [2.133, 6.127, 13.158], [-2.851, 8.146, 13.214], [0.006, 7.743, 13.276], [-0.062, 2.382, 13.348], [-0.908, 5.211, 13.668], [4.259, 3.361, 13.826], [-3.494, 5.385, 15.135], [1.526, 3.638, 15.096], [0.884, 6.373, 15.418], [0.899, 1.046, 15.521], [-1.462, 7.897, 15.837], [-1.474, 2.572, 15.829], [-0.823, 5.193, 17.081], [4.207, 3.371, 17.185], [1.83, 4.979, 17.483], [-3.184, 6.793, 17.565], [1.181, 7.756, 17.916], [1.141, 2.383, 17.903], [-1.532, 2.673, 19.205], [-1.468, 8.03, 19.286], [2.845, 3.693, 19.581], [-2.177, 5.426, 19.586], [0.436, 5.128, 19.819], [-4.512, 6.908, 20.016]]}}], "notes_on_the_results": {"notes": ["in cells 1 and 2 some or most of the terminating atoms have left the carbon, so the face is no longer as it's named"]}, "run_times": ["structure search with the learned potential PET-MAD, 3 runs (234 to 252 atoms): 1,573 to 1,690 s each on 16 vCPUs (AMD EPYC).", "r²SCAN relaxation in our DFT code, 2 runs (234 to 252 atoms): 902 to 976 s each on 16 vCPUs (AMD EPYC, Intel Xeon).", "r²SCAN single point in our DFT code, 2 runs (234 to 252 atoms): 1,555 to 1,699 s each on 16 vCPUs (AMD EPYC, Intel Xeon)."]}